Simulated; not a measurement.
{"formula": "CuInHfS4", "space_group": "Imma", "property": "point defect", "of": {"defect": "Al on Hf's site"}, "method": {"name": "HSE06 supercell at one k-point, with the atoms held where r²SCAN left them after a search in PBEsol, and corrected for its size", "program": "VASP 6.6.1, with our DFT code for the band gap and the permittivities, and pydefect 0.10.1 for the correction"}, "notes": ["Charges from +1 to −1 were calculated, in a supercell of 56 atoms whose images lie 10.4 Å apart. There, at one mean-value k-point, away from Γ, VASP relaxed eight defect structures with PBEsol, and then, with r²SCAN, the best at each charge that the defect held. A relaxation stops, often at its first step in the second functional, once it is predicted to gain under 4 meV more in the first or 8 meV in the second, and that gain is counted. One that runs out of steps may have up to 50 meV left. The size correction (after Kumagai and Oba) uses a static permittivity of 16 to 31 by axis, from our DFT code's perturbation theory with r²SCAN. That functional gives this crystal a direct gap of only 0.54 eV, so the permittivity is a rough one, from a coarse k-mesh that avoids the points of high symmetry.", "Only the nearest neighbours are listed, so longer bonds may be left out.", "A shallow level's depth isn't the hybrid's own, since the model takes its mass and permittivity from the study in r²SCAN.", "The remaining notes are on the crystal's structure and ground state.", "r²SCAN puts Cu's and Ag's filled d levels too high, so such a compound's gap is typically 0.6 to 1.1 eV too narrow, and can close."], "caution": "Some of these results are doubtful; see the notes after them.", "structure": {"cell": {"a": 7.321, "b": 7.398, "c": 10.643}, "sites": [["Cu", "4e", 0, 0.25, 0.6203], ["In", "4a", 0, 0, 0], ["Hf", "4c", 0.25, 0.25, 0.25], ["S", "8h", 0, 0.0093, 0.2546], ["S", "8i", 0.2469, 0.25, 0.0085]], "relaxed_in": "r²SCAN", "starting_structure": "a calculated one from the Alexandria database"}, "values": {"host_band_gap_eV": 1.3, "stable_charges": [0, -1], "transition_levels": [{"charges": "0/-1", "above_valence_band_eV": 0.02, "below_conduction_band_eV": 1.28, "kind": "shallow acceptor"}]}, "ground_state": {"method": "r²SCAN", "program": "our DFT code", "energy_above_hull_meV_per_atom": 26, "magnetic_order": "none"}, "notes_on_the_results": {"notes": ["VASP then ran HSE06 on two of the defect's structures and on the perfect cell, with the atoms held. Those are the states that were stable in r²SCAN or might become so, and the hybrid hasn't tested any other charge. The valence-band top is the perfect cell's highest level, moved by r²SCAN's step from its k-point to the true top, and the gap of 1.3 eV is HSE06's by our DFT code. These values leave out spin–orbit coupling, which hardly changes the ground state's gap.", "As the Fermi level rises through the gap, the defect's charge goes from 0 to −1. (0/−1) is shallow: no deeper state of its hole was found, and a hydrogen-like model with a calculated band mass of 0.61 free-electron masses binds it by roughly 0.018 eV. No positive state was found to be stable in the gap.", "Counting from the valence-band top, the study from r²SCAN's energies, in the same gap, has (0/−1) shallow, about 0.018 eV from the valence-band top by a hydrogen-like model.", "At a charge of −1, it has 6 S at 2.46 to 2.49 Å, where Hf had 6 S at 2.56 Å.", "In HSE06 some of the charge is in a band at a charge of 0, so that state is left out.", "These further numbers aren't settled. A state at a charge of 0 isn't counted, since some of the charge is in a band. If it is counted, then by HSE06's own states, at 0 and −1, (0/−1) lies 0.08 eV above the valence-band top. The energy of so spread a hole depends on the cell. At its one k-point, the perfect crystal's highest filled level lies 0.15 eV below the valence-band top, and the hole gains up to 0.11 eV by exchange with itself."], "on_the_method": {"known_error": "Only two deep acceptors' levels were checked, which were 0.06 and 0.13 eV deeper than measured."}}, "run_times": {"this_property": ["Our DFT code, r²SCAN single point (14 atoms, 45 k-points): 16 s on 4 vCPUs (Intel Xeon).", "Our DFT code, HSE06 single point (14 atoms, 4×4×4 k-mesh): 1.7 min on 16 vCPUs (Intel Xeon).", "Our DFT code, r²SCAN single point with band energies (14 atoms, 4×4×4 k-mesh, bands at 4 k-points): 14 s on 4 vCPUs (Intel Xeon).", "Our DFT code, r²SCAN DFPT permittivity and Born charges with their ground state (14 atoms, 3×3×3 k-mesh): 4.8 min on 16 vCPUs (Intel Xeon).", "Our DFT code, r²SCAN DFPT Γ-point phonons with their ground state (14 atoms, 3×3×3 k-mesh): 13 min on 16 vCPUs (Intel Xeon).", "pydefect, finite-size charge corrections, 8 runs: 2 to 3 s each on 4 vCPUs, summing to 19 s.", "Its runs, timed or not, include those on the perfect crystal, and the semilocal search for the defect's structures."]}}